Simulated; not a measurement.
{"formula": "C8H24MnN2Se10Sn4", "space_group": "I-4", "property": "Mössbauer parameters", "of": {"nucleus": "119Sn"}, "method": {"name": "r²SCAN+rVV10", "program": "dft", "known_error": "In our tests its isomer shifts missed 27 measured ones by 0.12 mm/s on average, and its splittings were typically a quarter off, and too large for tin(II)."}, "notes": ["The parameters are for atoms at rest. Velocities are for the γ ray of 23.87 keV. The splitting has the sign of eQVzz, for the excited level's tabulated quadrupole moment Q of −132 mb (Stone, IAEA, INDC(NDS)-0833, 2021).", "The hyperfine field rests on the calculated magnetic order, leaves out its orbital and dipolar parts, and isn't given as a value. At Sb in Pd₂MnSb it was 15% too large (Phys. Rev. C 13, OSTI 7362589).", "The isomer shift is against CaSnO₃ or SnO₂, from the density at the nucleus by a straight line that is fitted to the measured shifts of 27 sites. How well it ranks similar crystals hasn't been tested.", "Spin–orbit coupling is left out, which can move the gradients at and beside Sn. In our tests it moved some heavy elements' by next to nothing, and Bi's in Bi₂Se₃ by over half.", "The gradients are those of the magnetic state, whose order, uneven filling of the orbitals or slight distortion can give a site a gradient or an asymmetry that the structure's symmetry forbids.", "The remaining notes are on the crystal's structure and ground state.", "Without a U, the gap in r²SCAN+rVV10 of a compound with moments on an open d shell can be several times too narrow.", "r²SCAN+rVV10 can choose the wrong magnetic order, or give one to a crystal that really has none."], "structure": {"cell": {"a": 9.835, "c": 15.335}, "sites": [["N", "2a", 0, 0, 0], ["N", "2c", 0, 0.5, 0.25], ["H", "8g", 0.0284, 0.149, 0.0961], ["H", "8g", 0.0512, 0.3611, 0.1517], ["H", "8g", 0.0699, 0.1353, 0.9028], ["H", "8g", 0.0585, 0.7046, 0.2355], ["H", "8g", 0.0908, 0.3751, 0.3453], ["H", "8g", 0.095, 0.8087, 0.0143], ["Mn", "2b", 0, 0, 0.5], ["Sn", "8g", 0.0829, 0.3117, 0.6567], ["C", "8g", 0.0361, 0.6182, 0.1934], ["C", "8g", 0.0549, 0.8887, 0.0562], ["Se", "4f", 0, 0.5, 0.5548], ["Se", "8g", 0.1101, 0.7832, 0.7485], ["Se", "8g", 0.1293, 0.8069, 0.4292]], "relaxed_in": "r²SCAN+rVV10", "starting_structure": "a calculated one from the Materials Project"}, "values": {"sites": {"Sn": {"isomer_shift_mm_per_s": 1.55, "quadrupole_splitting_mm_per_s": 0.61, "Vzz_1e21_V_per_m2": -7.23, "asymmetry": 0.31, "Vzz_axis": "towards a neighbouring Se", "contact_hyperfine_field_T": null}}}, "ground_state": {"method": "r²SCAN+rVV10", "program": "dft", "energy_above_hull_meV_per_atom": 66, "magnetic_order": "antiferromagnetic"}, "notes_on_the_results": {"notes": ["At Sn the calculation gives a contact hyperfine field of size 5.7 to 9.1 T.", "By Löwdin's projections, Sn's valence shell holds 1.25 s and 2.08 p electrons, of which the p orbital along the axis of Vzz holds 0.71 electrons, and the two across it 0.69 each on average. These counts move charge from anions to cations, so they compare only between sites with like neighbours, and to about 0.03 electron. In our tests an imbalance of under 0.2 electron followed the gradient poorly. In a few test crystals an s electron was worth about +3.6 mm/s of shift, and a p electron −0.4.", "The remaining notes are on the crystal's structure and ground state.", "The spins lie 9.8 Å or more apart and hardly couple, so they would be paramagnetic at all but the lowest temperatures."]}, "run_times": {"this_property": ["r²SCAN+rVV10 single point with electric field gradients (98 atoms, 32 k-points, spin-polarised): 4.9 min on 16 vCPUs (AMD EPYC).", "r²SCAN+rVV10 single point (98 atoms, 32 k-points, spin-polarised): 6.8 min on 16 vCPUs (AMD EPYC).", "Together these used 3.1 vCPU-hours."]}}